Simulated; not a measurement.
{"formula": "PdBi2", "space_group": "I4/mmm", "property": "electric field gradients and quadrupole couplings", "method": {"name": "r²SCAN+rVV10", "program": "our DFT code", "known_error": "In our tests on 74 crystals, 83 quadrupole couplings of various elements lay typically 10% from the measured ones, and within 25% four times in five, though small ones can be far off."}, "notes": ["The gradients are for atoms at rest. Vzz is the tensor's principal value of largest size. A coupling is the size of eQVzz/h, for the isotope's tabulated quadrupole moment Q (Stone, IAEA, INDC(NDS)-0833, 2021, and for Bi arXiv:2503.19488). The gradients are calculated with harder PAW data than usual, which can change the gradients at elements other than Bi by about a tenth.", "Spin–orbit coupling is left out, which can move the gradients at and beside Bi. In our tests it moved some heavy elements' by next to nothing, and Bi's in Bi₂Se₃ by over half.", "The gradient at Pd is what is left of large parts that cancel. In our repeats of gradients over 0.3 × 10²¹ V/m² that passed our other checks, our DFT code's and VASP's sizes differed by over a quarter at 3 of 36 sites of Pd and 12 of 55 of Pt.", "The remaining notes are on the crystal's structure and ground state.", "A real form can lie above another if it is made at high pressure or temperature. DFT can also misrank two forms, as r²SCAN puts rutile above anatase, and hcp Co above bcc."], "caution": "Some of these results are doubtful; see the notes after them.", "values": {"sites": {"Pd": {"Vzz_1e21_V_per_m2": -1.84, "asymmetry": 0.0, "isotope": "105Pd", "quadrupole_coupling_size_MHz": 29.3, "highest_NQR_line_MHz": 8.79}, "Bi": {"Vzz_1e21_V_per_m2": 1.63, "asymmetry": 0.0, "Vzz_axis": "along c", "isotope": "209Bi", "quadrupole_coupling_size_MHz": 16.6, "highest_NQR_line_MHz": 2.77}}}, "structure": {"cell": {"a": 3.366, "c": 13.033}, "sites": [["Pd", "2a", 0, 0, 0], ["Bi", "4e", 0, 0, 0.3652]], "relaxed_in": "r²SCAN+rVV10", "starting_structure": "a measured one from the Crystallography Open Database"}, "ground_state": {"method": "r²SCAN+rVV10", "program": "our DFT code", "energy_above_hull_meV_per_atom": 49, "magnetic_order": "none"}, "notes_on_the_results": {"notes": ["By Löwdin's projections, Bi's p orbital along the axis of Vzz holds 1.05 electrons, and the two across it 1.02 each on average. These counts move charge from anions to cations, so they compare only between sites with like neighbours, and to about 0.03 electron. In our tests an imbalance of under 0.2 electron followed the gradient poorly.", "At Pd, a coarser mesh of k-points may change the gradient by up to a quarter, or by 0.04 × 10²¹ V/m² where it is small.", "The remaining notes are on the crystal's structure and ground state.", "The crystal lies 49 meV per atom above another structure of this formula, one from Alexandria in space group Fm-3m."]}, "run_times": {"this_property": ["Our DFT code, r²SCAN+rVV10 single point with electric field gradients (3 atoms, 13,824 k-points, 800 eV cutoff): 28 s on 16 vCPUs (AMD EPYC).", "Our DFT code, r²SCAN+rVV10 single point with electric field gradients (3 atoms, 6,561 k-points, 800 eV cutoff): 38 s on 4 vCPUs (AMD EPYC).", "Our DFT code, r²SCAN+rVV10 single point (3 atoms, 3,087 k-points): 15 s on 4 vCPUs (AMD EPYC).", "Together these used 11 vCPU-minutes."]}}